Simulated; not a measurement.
{"formula": "RbLi2ScCl6", "space_group": "R-3", "property": "band gap", "method": {"name": "HSE06, without phonons or spin–orbit coupling, but for the values that name the coupling", "program": "dft"}, "notes": ["Coordinates of k are in the reciprocal axes of the conventional cell."], "structure": {"cell": {"a": 6.336, "c": 23.138}, "sites": [["Rb", "3a", 0, 0, 0], ["Li", "6c", 0, 0, 0.1702], ["Sc", "3b", 0, 0, 0.5], ["Cl", "18f", -0.0015, 0.324, 0.5605]], "relaxed_in": "r²SCAN+rVV10", "starting_structure": "a calculated one from the Alexandria database"}, "values": {"band_gap_eV": 5.69, "gap_type": "indirect", "valence_top_at": "Γ", "conduction_bottom_at": "zone-boundary point k = (0, 0.5, 1)", "least_direct_gap_eV": 5.78, "least_direct_gap_at": "Γ", "band_gap_with_spin_orbit_eV": 5.64}, "ground_state": {"method": "r²SCAN+rVV10", "program": "dft", "energy_above_hull_meV_per_atom": 23, "band_gap_eV": 4.54, "magnetic_order": "none"}, "notes_on_the_results": {"notes": ["The gap with spin–orbit coupling is HSE06's, less the 0.05 eV that the coupling takes from the gap in r²SCAN on this structure."], "on_the_method": {"known_error": "In our tests on ten ionic halides to which it gave 4 to 6 eV, HSE06 was 1.1 to 2.6 eV narrower than the measured band gap."}}, "run_times": {"this_property": ["HSE06 single point with band energies (10 atoms, 25 k-points, bands at 5 k-points): 13 s on 16 vCPUs (Intel Xeon).", "r²SCAN single point, 2 runs (10 atoms): 7 s (49 k-points) and 17 s (196 k-points) on 4 vCPUs (Intel Xeon).", "r²SCAN single point with band energies, 2 runs (10 atoms, 49 k-points): 10 s (bands at 25 k-points) and 14 s (bands at 51 k-points) on 4 vCPUs (Intel Xeon).", "r²SCAN+SOC single point with band energies (10 atoms, 49 k-points, with a search for the band edges over many further k-points): 12 s on 16 vCPUs (Intel Xeon).", "Together these used 9.9 vCPU-minutes.", "Of these, the runs added for a study of the band edges with spin–orbit coupling (methods run: r²SCAN, r²SCAN+SOC) used 6.4 vCPU-minutes.", "A calculation may also rest on runs that weren't added for it."]}}